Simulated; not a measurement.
{"formula": "TlO(OH)", "space_group": "Pmn2_1", "property": "effective masses", "method": {"name": "r²SCAN without spin–orbit coupling or phonons, as the bare bands' conductivity masses, averaged over each edge's carriers at 300 K", "program": "The DFT code and BoltzTraP2 26.3.1"}, "notes": ["A carrier's mass is the harmonic mean over directions.", "The distance to the next band is the least at one k-point, among the states within 0.1 eV of the edge.", "Spin–orbit coupling on its heavy atoms can change the masses markedly.", "Coordinates of k are in the reciprocal axes of the conventional cell."], "caution": "Some of these results are doubtful; see the notes after them.", "values": {"electron_mass_mₑ": 0.21, "electron_masses_by_direction_mₑ": {"along a": 0.2, "along b": 0.21, "along c": 0.22}, "electron_density_of_states_mass_mₑ": 0.21, "effective_density_of_conduction_states_at_300_K_per_cm3": 2.3e+18, "conduction_bottom_at": "Γ", "distance_to_the_next_conduction_band_eV": 4.47, "hole_mass_mₑ": 2.4, "hole_masses_by_direction_mₑ": {"along c": 1.9, "along a": 2.2, "along b": 3.4}, "hole_density_of_states_mass_mₑ": 5.2, "effective_density_of_valence_states_at_300_K_per_cm3": 3e+20, "valence_top_at": "near k = (0.03, 0.11, 0)", "distance_to_the_next_valence_band_eV": 0.0}, "structure": {"cell": {"a": 3.448, "b": 4.735, "c": 5.537}, "sites": [["Tl", "2a", 0, 0.2215, 0], ["O", "2a", 0, 0.0297, 0.3699], ["O", "2a", 0, 0.4855, 0.6372], ["H", "2a", 0, 0.316, 0.5261]], "relaxed_in": "r²SCAN", "starting_structure": "a calculated one, made by putting other elements into a structure from the Materials Project or the Crystallography Open Database and relaxing it with the learned potential PET-OMat"}, "ground_state": {"method": "r²SCAN", "program": "dft", "energy_above_hull_meV_per_atom": 0, "magnetic_order": "none"}, "notes_on_the_results": {"notes": ["HSE06 puts the valence top at Γ, so the holes' masses may differ from these.", "The gap of these bands, 0.42 eV, is well under HSE06's with spin–orbit coupling, 1.14, so a light band's mass is probably too light.", "The remaining notes are on the crystal's structure and ground state.", "In r²SCAN, a gap as narrow as this crystal's is often half the real one, or less."], "on_the_method": {"known_error": "These bands' gap is far from HSE06's, which our tests don't cover, and a light band's mass can then be off by a factor of two or more."}}, "run_times": {"this_property": ["r²SCAN single point with band energies, 4 runs (8 atoms, 240 k-points): from 9 s (bands at 112 k-points) to 11 s (bands at 1 k-point) on 4 vCPUs (Intel Xeon), summing to 40 s.", "r²SCAN single point with band energies, 2 runs (8 atoms, 240 k-points, bands at 320 k-points): 9 to 10 s each on 16 vCPUs (Intel Xeon).", "BoltzTraP2, band interpolation and Boltzmann transport (8 atoms, 4 bands, 611 irreducible k-points): 10 s on 4 vCPUs (AMD EPYC).", "Together these used 8.4 vCPU-minutes."]}}